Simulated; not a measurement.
{"series": "Interstitial N at the 90° Shockley partial (single period) in diamond-cubic elements", "what_changes": "the host", "about": "These values are gathered from the members' own records, and the series may have further members that aren't given here. A pair of members is compared in the methods that have both. The methods disagree on it if two put it in opposite orders, each by more than any stated margin, and it's otherwise too close to tell if one is within that margin. Signs are counted likewise. A percentage is null where the mean size is within the margin. Agreement between methods doesn't show that they're right.", "quantities": [{"quantity": "the binding energy at the best place found, with the Fermi level at mid-gap unless a note says otherwise, in eV (positive for attraction)", "methods_and_checks": ["Plane-wave PAW DFT, on periodic arrays of dislocations 1 to 4 nm apart. r²SCAN relaxed the structures, and the other methods are single points. This kind of calculation missed its small check against measurements. In Si, r²SCAN binds neutral O 44% and neutral B 90% more strongly than measured, and neutral Au 53% more weakly, though measurements average over sites. A weaker check of sites, mostly against images of nitride alloys, passed with 9 of 10: in eight cases in GaN, AlN and diamond (four from one experiment) r²SCAN puts the solute on the observed side of the core, as its size alone would, and in GaN it picks the dislocation that gathers more Al, but not the one that gathers more Mg. Binding energies in other hosts, and the charge levels, are unchecked."], "members": [{"member": "Si", "r²SCAN": 2.25, "HSE06": 2.28, "dielectric-dependent r²SCAN hybrid": 2.3}, {"member": "Ge", "note": "Its charge is −1 at the core and −1 in the perfect crystal. Its record lists doubts.", "r²SCAN": 2.44, "HSE06": 2.53, "dielectric-dependent r²SCAN hybrid": 2.47}], "agreement": {"margin": 0.03, "all methods": {"on_each_member's_sign": {"agree": 2, "disagree": 0}, "on_each_pair's_order": {"agree": 1, "disagree": 0}}, "HSE06 against r²SCAN": {"on_each_member's_sign": {"agree": 2, "disagree": 0}, "on_each_pair's_order": {"agree": 1, "disagree": 0}, "mean_difference": 0.06, "mean_absolute_difference_as_percent_of_the_mean_size": 2.6, "mean_absolute_difference_in_changes_between_members_as_percent_of_their_mean_size": 31.6}, "dielectric-dependent r²SCAN hybrid against r²SCAN": {"on_each_member's_sign": {"agree": 2, "disagree": 0}, "on_each_pair's_order": {"agree": 1, "disagree": 0}, "mean_difference": 0.04, "mean_absolute_difference_as_percent_of_the_mean_size": 1.7, "mean_absolute_difference_in_changes_between_members_as_percent_of_their_mean_size": 10.5}}}]}